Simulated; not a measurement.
{"formula": "Sc3Ni4Si4", "space_group": "Immm", "property": "shifts of the vibrations at Γ with pressure", "method": {"name": "harmonic modes at Γ, from force constants by perturbation theory in r²SCAN, in cells with 2% less and more volume, with the shape and atoms relaxed", "program": "The DFT code, with our own scripts for the modes and their slopes", "known_error": "In our only test on a metal, Sb, the slope was nearly twice the measured one, while in 14 insulators without moments, half of 62 measured slopes, all under 10 cm⁻¹ per GPa, were met within 0.4."}, "notes": ["A Grüneisen parameter is −d ln ν/d ln V, and a slope is that times the frequency over the bulk modulus, both at zero pressure and 0 K.", "In our tests, two codes' Grüneisen parameters differed by up to 0.15 for lines above 170 cm⁻¹, and mostly by up to 0.4 for those from 90 to 150, and none under 90 was compared. For a line near 90 cm⁻¹ that pressure softens fast, they were −5.9 and −4.4.", "In our tests on 20 non-magnetic metals in r²SCAN, 1.5 times the k-points along each axis changed the highest line's Grüneisen parameter by 3% or less in 18, and by 10 and 14% in the other two.", "The k-points can move a metal's low modes far: in our tests a denser mesh raised one by half in one metal, and made a large imaginary one real in another."], "caution": "Some of these results are doubtful; see the notes after them.", "values": {"highest_mode_slope_cm-1_per_GPa": 3.6, "highest_mode_gruneisen_parameter": 1.37, "least_gruneisen_parameter_of_modes_from_50_cm-1": 1.3, "modes": [{"frequency_cm-1": 124, "symmetry": "B2u", "allowed_in": "infrared", "gruneisen_parameter": 1.3, "slope_cm-1_per_GPa": 1.0, "kinetic_energy_and_motion": "Ni 48%, Sc 35%, Si 17%"}, {"frequency_cm-1": 142, "symmetry": "B3g", "allowed_in": "Raman", "gruneisen_parameter": 1.4, "slope_cm-1_per_GPa": 1.3, "kinetic_energy_and_motion": "Sc 45%, Ni 43%"}, {"frequency_cm-1": 148, "symmetry": "B3u", "allowed_in": "infrared", "gruneisen_parameter": 1.8, "slope_cm-1_per_GPa": 1.7, "kinetic_energy_and_motion": "Sc 62%, Ni 25%"}, {"frequency_cm-1": 148, "symmetry": "Au", "allowed_in": "neither Raman nor infrared", "gruneisen_parameter": 2.5, "slope_cm-1_per_GPa": 2.4, "kinetic_energy_and_motion": "Ni 100%"}, {"frequency_cm-1": 162, "symmetry": "B2g", "allowed_in": "Raman", "gruneisen_parameter": 1.5, "slope_cm-1_per_GPa": 1.6, "kinetic_energy_and_motion": "Ni 88%"}, {"frequency_cm-1": 167, "symmetry": "B1g", "allowed_in": "Raman", "gruneisen_parameter": 2.5, "slope_cm-1_per_GPa": 2.7, "kinetic_energy_and_motion": "Ni 100%"}, {"frequency_cm-1": 178, "symmetry": "B3g", "allowed_in": "Raman", "gruneisen_parameter": 1.94, "slope_cm-1_per_GPa": 2.3, "kinetic_energy_and_motion": "Ni 80%, Sc 16%"}, {"frequency_cm-1": 180, "symmetry": "B1u", "allowed_in": "infrared", "gruneisen_parameter": 1.92, "slope_cm-1_per_GPa": 2.3, "kinetic_energy_and_motion": "Sc 74%, Ni 15%"}, {"frequency_cm-1": 189, "symmetry": "B3g", "allowed_in": "Raman", "gruneisen_parameter": 1.76, "slope_cm-1_per_GPa": 2.2, "kinetic_energy_and_motion": "Ni 65%, Sc 29%"}, {"frequency_cm-1": 195, "symmetry": "Ag", "allowed_in": "Raman", "gruneisen_parameter": 2.07, "slope_cm-1_per_GPa": 2.7, "kinetic_energy_and_motion": "Ni 98%"}, {"frequency_cm-1": 196, "symmetry": "B2u", "allowed_in": "infrared", "gruneisen_parameter": 1.82, "slope_cm-1_per_GPa": 2.4, "kinetic_energy_and_motion": "Ni 53%, Sc 42%"}, {"frequency_cm-1": 219, "symmetry": "B2u", "allowed_in": "infrared", "gruneisen_parameter": 1.89, "slope_cm-1_per_GPa": 2.7, "kinetic_energy_and_motion": "Sc 70%, Ni 24%"}, {"frequency_cm-1": 224, "symmetry": "Ag", "allowed_in": "Raman", "gruneisen_parameter": 1.3, "slope_cm-1_per_GPa": 1.9, "kinetic_energy_and_motion": "Sc 34%, Si 33%, Ni 33%"}, {"frequency_cm-1": 228, "symmetry": "B3u", "allowed_in": "infrared", "gruneisen_parameter": 1.76, "slope_cm-1_per_GPa": 2.7, "kinetic_energy_and_motion": "Sc 73%, Ni 16%"}, {"frequency_cm-1": 238, "symmetry": "B1u", "allowed_in": "infrared", "gruneisen_parameter": 1.69, "slope_cm-1_per_GPa": 2.7, "kinetic_energy_and_motion": "Ni 61%, Sc 33%"}, {"frequency_cm-1": 257, "symmetry": "B2g", "allowed_in": "Raman", "gruneisen_parameter": 1.78, "slope_cm-1_per_GPa": 3.0, "kinetic_energy_and_motion": "Sc 89%"}, {"frequency_cm-1": 280, "symmetry": "B1u", "allowed_in": "infrared", "gruneisen_parameter": 1.79, "slope_cm-1_per_GPa": 3.3, "kinetic_energy_and_motion": "Ni 65%, Sc 33%"}, {"frequency_cm-1": 283, "symmetry": "Ag", "allowed_in": "Raman", "gruneisen_parameter": 1.8, "slope_cm-1_per_GPa": 3.4, "kinetic_energy_and_motion": "Ni 63%, Sc 32%"}, {"frequency_cm-1": 291, "symmetry": "B1g", "allowed_in": "Raman", "gruneisen_parameter": 1.36, "slope_cm-1_per_GPa": 2.6, "kinetic_energy_and_motion": "Si 100%"}, {"frequency_cm-1": 317, "symmetry": "B2u", "allowed_in": "infrared", "gruneisen_parameter": 1.84, "slope_cm-1_per_GPa": 3.9, "kinetic_energy_and_motion": "Si 79%; stretches Ni–Si"}, {"frequency_cm-1": 324, "symmetry": "B2u", "allowed_in": "infrared", "gruneisen_parameter": 1.66, "slope_cm-1_per_GPa": 3.6, "kinetic_energy_and_motion": "Si 70%, Sc 16%; stretches Ni–Si"}, {"frequency_cm-1": 338, "symmetry": "B3g", "allowed_in": "Raman", "gruneisen_parameter": 1.73, "slope_cm-1_per_GPa": 3.9, "kinetic_energy_and_motion": "Si 92%; stretches Ni–Si"}, {"frequency_cm-1": 343, "symmetry": "B3u", "allowed_in": "infrared", "gruneisen_parameter": 1.64, "slope_cm-1_per_GPa": 3.7, "kinetic_energy_and_motion": "Si 74%, Sc 23%"}, {"frequency_cm-1": 352, "symmetry": "Ag", "allowed_in": "Raman", "gruneisen_parameter": 1.39, "slope_cm-1_per_GPa": 3.2, "kinetic_energy_and_motion": "Si 70%, Sc 24%"}, {"frequency_cm-1": 362, "symmetry": "B1u", "allowed_in": "infrared", "gruneisen_parameter": 2.02, "slope_cm-1_per_GPa": 4.9, "kinetic_energy_and_motion": "Si 77%; stretches Ni–Si"}, {"frequency_cm-1": 363, "symmetry": "B3g", "allowed_in": "Raman", "gruneisen_parameter": 1.93, "slope_cm-1_per_GPa": 4.7, "kinetic_energy_and_motion": "Si 87%; stretches Ni–Si"}, {"frequency_cm-1": 370, "symmetry": "B1u", "allowed_in": "infrared", "gruneisen_parameter": 1.37, "slope_cm-1_per_GPa": 3.4, "kinetic_energy_and_motion": "Si 81%, Sc 17%"}, {"frequency_cm-1": 395, "symmetry": "B2g", "allowed_in": "Raman", "gruneisen_parameter": 1.74, "slope_cm-1_per_GPa": 4.5, "kinetic_energy_and_motion": "Si 83%; stretches Ni–Si"}, {"frequency_cm-1": 396, "symmetry": "B3u", "allowed_in": "infrared", "gruneisen_parameter": 1.64, "slope_cm-1_per_GPa": 4.3, "kinetic_energy_and_motion": "Si 78%; stretches Ni–Si"}, {"frequency_cm-1": 401, "symmetry": "Ag", "allowed_in": "Raman", "gruneisen_parameter": 1.37, "slope_cm-1_per_GPa": 3.6, "kinetic_energy_and_motion": "Si 89%; stretches Si–Si"}], "bulk_modulus_GPa": 151, "percent_change_of_axes_for_1_percent_of_volume": {"a": 0.34, "b": 0.32, "c": 0.34}}, "structure": {"cell": {"a": 3.831, "b": 6.436, "c": 12.578}, "sites": [["Sc", "2a", 0, 0, 0], ["Sc", "4j", 0.5, 0, 0.3739], ["Ni", "8l", 0, 0.3036, 0.3229], ["Si", "4h", 0, 0.1895, 0.5], ["Si", "4i", 0, 0, 0.2199]], "relaxed_in": "r²SCAN", "starting_structure": "a calculated one from the Materials Project"}, "ground_state": {"method": "r²SCAN", "program": "dft", "energy_above_hull_meV_per_atom": 0, "magnetic_order": "none"}, "notes_on_the_results": {"notes": ["If it's really a metal, free electrons largely hide the infrared lines.", "A separate calculation of its harmonic spectrum, by frozen waves, found no imaginary mode at its own wavevectors."]}, "run_times": {"this_property": ["r²SCAN relaxation in a fixed cell, 6 runs (11 atoms, 648 k-points): from 8 s to 17 s (both of those: 2 steps) on 16 vCPUs, summing to 75 s.", "r²SCAN DFPT Γ-point phonons with their ground state, 3 runs (11 atoms, 648 k-points): 16 to 34 min each on 16 vCPUs, summing to 67 min.", "Together these used 18 vCPU-hours."]}}